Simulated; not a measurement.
{"material": "amorphous Si₆₉Al₃₁ oxide", "family": "silicate glasses and oxynitrides", "design": {"base": "Si", "second": "Al", "second_percent": 31, "third": null, "third_percent": 0, "fourth": null, "fourth_percent": 0, "nitrogen": 0}, "nominal_atomic_percent": {"Al": 10.9, "O": 64.85, "Si": 24.25}, "method": "The learned potential PET-MAD-S 1.6 cooled 6 melts of about 99 atoms (starting temperature 3900 to 4500 K) at 87 to 98 K/ps, with its pressure corrected to DFT's, to 45% of their starting temperature, and then to 300 K in a few ps. r²SCAN+rVV10 then relaxed each glass's atoms and volume at 0 K. Springs kept the hot anions from pairing. So fast a quench leaves more disorder than a real glass has, and the composition may really crystallise or unmix. VASP then calculated the cells in r²SCAN+rVV10 at one k-point, without spin. A cell counts as relaxed if no force is over 0.15 eV/Å. A learned potential proposes how the ions follow a strain or a field, and directions in which it slides are pinned. That can leave one cell's modulus a fifth too high. The moduli are Voigt's averages, an upper bound. Neighbours are counted within 1.32 times the cation's usual distance to its three nearest anions, and their means are over the cations. The mean bond length averages each kind of bond's median. The formation energy is from the elements' crystals and molecules, whose runs had their own cutoff and k-meshes, with no correction. The electrons' responses are plain r²SCAN's. The spectrum is of independent electrons on a finer mesh, with the empty bands raised by HSE06's shift. Tauc's line is fitted where α is 30,000 to 200,000 per cm, and no gap is given where it ends well below the cells' lowest transitions. The index is at 633 nm, from ε∞ in a finite field, with that spectrum's dispersion.", "check_against_measurements": {"summary": "Against measurements on dense films and bulk glasses of oxides and oxynitrides, this method's mean error, and its root-mean-square error in a change, were: density 1% low and 5% (45 cases); Young's modulus 18% low and 21% (29 cases); index 1% high and 3% (34 cases); dielectric constant κ 3% low and 37% (76 cases); Tauc gap 13% low and 23% (31 cases, and 1 with no value). Over amorphous materials of all sorts, they were 1% high and 2% for 50 bond lengths, and 1% high and 13% for 53 coordination numbers. No formation energy or thermal conductivity was compared.", "properties": {"density": {"bar": "met", "least_change_taken_as_resolved": "12%"}, "Young's modulus": {"bar": "missed, with an error in a change of 21% (23% among films), against a bar of 11% and 64% for predicting no change", "least_change_taken_as_resolved": "26%"}, "refractive index": {"bar": "missed, with an error in a change of 4.1% among films, against a bar of 3.5% and 19% for predicting no change", "least_change_taken_as_resolved": "7%"}, "dielectric constant κ": {"bar": "missed, with an error in a change of 37% (45% among films), against a bar of 15% and 90% for predicting no change", "least_change_taken_as_resolved": "57%"}, "Tauc gap": {"bar": "missed, with an error in a change of 23%, against a bar of 9% and 39% for predicting no change", "least_change_taken_as_resolved": "26%"}, "mean bond length": {"bar": "missed, with an error in a change of 2.7% among films, against a bar of 2% and 22% for predicting no change", "least_change_taken_as_resolved": "4%"}, "mean coordination number": {"bar": "missed, with an error in a change of 13% (15% among films), against a bar of 10% and 69% for predicting no change", "least_change_taken_as_resolved": "17%"}}}, "density_g_per_cm3": {"mean": 2.371, "standard_error": 0.032, "cells": 6}, "youngs_modulus_gpa": {"mean": 73.488, "standard_error": 3.473, "cells": 6}, "refractive_index": {"mean": 1.502, "standard_error": 0.012, "cells": 4}, "static_dielectric_constant": {"mean": 4.608, "standard_error": 0.132, "cells": 4}, "tauc_gap_ev": {"mean": 6.666, "standard_error": 0.102, "cells": 4}, "mean_coordination": {"mean": 4.048, "standard_error": 0.016, "cells": 6}, "mean_bond_length_angstrom": {"mean": 1.663, "standard_error": 0.003, "cells": 6}, "formation_energy_ev_per_atom": {"mean": -2.985, "standard_error": 0.007, "cells": 6}, "reuss_lower_bound_on_youngs_modulus_gpa": 61.976, "neighbours": {"Al": {"O": {"number": 4.141, "median_distance_angstrom": 1.759}}, "O": {"Al": {"number": 0.69, "median_distance_angstrom": 1.759}, "Si": {"number": 1.503, "median_distance_angstrom": 1.619}}, "Si": {"O": {"number": 4.007, "median_distance_angstrom": 1.619}}}, "spectrum": {"note": "Near and below the gap it includes the defect states that so fast a quench leaves.", "photon_energy_ev": [5.7, 6.2, 6.7, 7.2, 7.7, 8.2, 8.7, 9.2, 9.7], "epsilon_2": [0.001, 0.009, 0.033, 0.067, 0.152, 0.263, 0.44, 0.667, 0.816]}, "notes_on_the_results": {"remarks": ["HSE06's highest filled and lowest empty levels at Γ, which may be a defect's, lie 6.19, 5.96, 5.71, 5.83 eV apart in the cells. It puts the six levels on each side of the gap 1.14 eV further apart, on average, than r²SCAN does.", "Tauc's line is fitted to the cells' mean r²SCAN spectrum of independent electrons, raised by that much, where α is 30,000 to 200,000 cm⁻¹. α first reaches 10,000 cm⁻¹ at 6.95 eV and 100,000 cm⁻¹ at 8.60 eV.", "The cells' own indices are 1.530, 1.504, 1.502, 1.473, and those cells' mean density is 2.364 g/cm³."]}, "run_times": ["melt and quench on the learned potential PET-MAD-S 1.6 (with VASP's single points, to correct its pressure), 6 runs (97 to 102 atoms): 2,769 to 5,760 s each on 4 vCPUs (AMD EPYC, Intel Xeon).", "r²SCAN+rVV10 relaxation in VASP, 6 runs (97 to 102 atoms): 228 to 786 s each on 16 vCPUs (AMD EPYC, Intel Xeon).", "r²SCAN response to a field in VASP, 4 runs (97 to 102 atoms): 565 to 1,538 s each on 16 vCPUs (AMD EPYC, Intel Xeon).", "r²SCAN+rVV10 force constants in VASP, 4 runs (97 to 102 atoms): 450 to 543 s each on 16 vCPUs (AMD EPYC, Intel Xeon).", "r²SCAN+rVV10 elastic constants in VASP, 6 runs (97 to 102 atoms): 591 to 1,081 s each on 16 vCPUs (AMD EPYC, Intel Xeon).", "HSE06 levels in VASP, 4 runs (97 to 102 atoms): 86 to 143 s each on 16 vCPUs (AMD EPYC).", "r²SCAN optical spectrum in VASP, 4 runs (97 to 102 atoms): 434 to 539 s each on 16 vCPUs (AMD EPYC, Intel Xeon).", "r²SCAN response to a field in VASP (again, by damped steps, as the Born charges had missed their sum rule), 2 runs (97 to 102 atoms): 1,861 to 1,974 s each on 16 vCPUs (AMD EPYC)."]}